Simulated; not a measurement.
{"formula": "MnTi2Te4", "space_group": "C2/m", "property": "magnetocrystalline anisotropy and orbital moments", "method": {"name": "r²SCAN with spin–orbit coupling, in the projected form, by second variation, summed by tetrahedra", "program": "dft", "known_error": "On 20 ferromagnetic metals in our tests, given their measured structures and orders, it had the measured easy direction for 16 and the anisotropy constant within a factor of two for 10, but another order can reverse its sign. r²SCAN has no unique form for spins that can tilt. On 60 random magnets with small cells, in the DFT code but with smearing, older PAW data and coarser k-meshes, the spin–orbit part in its multicollinear form, which we trust less, differed from the projected form's by a median of 21%, and had the other sign for 6. In the projected form, second variation came within 10% of self-consistent runs for 56 of the 58 of those that had both."}, "notes": ["In the calculated order, spins are opposed in all of the Mn–Ti pairs at 3.30 Å and in none of the Ti–Ti pairs at 3.49 Å. The real crystal's pattern can be another.", "The anisotropy is for 0 K, and includes the dipolar energy. We haven't tested the orbital moments against measurements.", "An element's sites are numbered as they come in the structure.", "The remaining notes are on the crystal's structure and ground state.", "r²SCAN can give a metal moments that are too large, or that the real one lacks, and can choose the wrong order."], "caution": "The crystal's structure or ground state is in some doubt; see the notes after the results.", "values": {"anisotropy_constant_MJ_per_m3": 0.47, "anisotropy_energy_meV_per_magnetic_atom": 0.18, "easy_axis": "b", "hard_axis": "[1 0 −1]", "direction_is_clear_of_the_k_point_error": true, "spin_magnetisation_T": 0.19, "orbital_moments_μB": {"spins along b": {"Mn": 0.034, "Ti": -0.003, "Te1": 0.003}, "spins along [0.36 0 1]": {"Mn": 0.028, "Ti": -0.003, "Te1": 0.007}}}, "structure": {"cell": {"a": 14.772, "b": 3.931, "c": 6.934, "beta": 117.54}, "sites": [["Mn", "2a", 0, 0, 0], ["Ti", "4i", 0.2508, 0, 0.2928], ["Te", "4i", 0.1139, 0, 0.4569], ["Te", "4i", 0.3627, 0, 0.0291]], "relaxed_in": "r²SCAN", "starting_structure": "a calculated one from the Alexandria database"}, "ground_state": {"method": "r²SCAN", "program": "dft", "energy_above_hull_meV_per_atom": 0, "magnetic_order": "ferrimagnetic", "kind_of_order_is_decided_in_this_method": false}, "notes_on_the_results": {"notes": ["Spin–orbit coupling is added to the collinear state by second variation. In r²SCAN the spin moments within atomic spheres are Mn 4.30, Ti −0.73, Te1 0.05, Te2 0.06 μB. The magnetic atoms are taken to be those of Mn and Ti.", "The easiest direction is b. Spins along [0.36 0 1] cost 0.176 meV per magnetic atom more, and along [1 0 −1], the hardest, 0.284. The barrier between the first two is K = 0.47 MJ/m³, to within about 0.06 from the k-points and how they are summed.", "In meV per magnetic atom, the energy along [0.36 0 1] less that along b is made of +0.106 from spin–orbit coupling in second variation with smearing, +0.045 from removing the smearing and +0.025 from the dipolar fields between the atoms (without a sample's shape). Half the change in each element's spin–orbit energy is Mn +0.028, Ti +0.017, Te +0.040. That splits what two elements cause together equally between them, and would add up to the first part if second order were exact.", "Orbital moments are means over a site's atoms, projected on orthogonalised (Löwdin) atomic orbitals, in second variation, and positive where parallel to the atom's spin.", "The anisotropy field 2|K|/M would be 6.2 T and the hardness 4.04, but no field, magnetic hardness or energy product is given as a value where μ₀M is under 0.2 T.", "The dipolar part is summed over the spin density of the run without spin–orbit coupling. It leaves out each atom's field on itself, taking an atom to be all the points that lie nearest to it. With touching spheres as the atoms, it would be +0.026 meV per magnetic atom, in place of +0.025.", "In its projected form, r²SCAN sees the spin density only along the direction that is being tested, so a tilt of the spins away from that direction has no exchange field.", "The finest k-mesh has 6,480 points. The directions' energies are summed on it by tetrahedra, which have no smearing but converge more slowly with the k-mesh. The density, the spin and orbital moments and the elements' shares have a Gaussian smearing of 0.1 eV. The PAW data and the cutoff, of 528 eV, are the defaults of the DFT code.", "The remaining notes are on the crystal's structure and ground state.", "The magnetic order is undecided, since the lowest states are too close to rank with confidence."]}, "run_times": {"this_property": ["r²SCAN single point (7 atoms, 240 k-points, spin-polarised): 15 s on 8 vCPUs (Intel Xeon).", "NumPy and SciPy, dipolar sum over the spin density: 2 s on 8 vCPUs (Intel Xeon).", "r²SCAN single point with force-theorem magnetic anisotropy, continued from the converged state, 2 runs (7 atoms, 240 k-points, spin-polarised): 2.0 min (1,920-point k-mesh for the non-self-consistent bands) and 4.8 min (6,480-point k-mesh for the non-self-consistent bands) on 8 vCPUs (Intel Xeon).", "Together these used 57 vCPU-minutes."]}}